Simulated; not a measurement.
{"formula": "La2Pd4Zn3", "space_group": "Cmce", "property": "plasma frequency and Fermi velocity", "method": {"name": "r²SCAN", "program": "The DFT code and BoltzTraP2 26.3.1", "known_error": "In our tests on 28 metals, its plasma frequencies missed the measured ones by 13% in the median and were mostly too high, most of all in the magnets Fe and FeSn, at 1.7 and 2.6 times the measured."}, "notes": ["BoltzTraP2 interpolated the bands from 1881 irreducible k-points. The sums over the Fermi surface are at 300 K, without spin–orbit coupling. The plasma frequency is Drude's, unscreened. All electrons are taken to have one mean free path λ, which isn't calculated. Correlations that make electrons heavier are left out."], "structure": {"cell": {"a": 5.629, "b": 15.951, "c": 7.577}, "sites": [["La", "8f", 0, 0.1145, 0.4242], ["Pd", "8e", 0.25, 0.4356, 0.25], ["Pd", "8f", 0, 0.177, 0.0199], ["Zn", "4a", 0, 0, 0], ["Zn", "8e", 0.25, 0.2719, 0.25]], "relaxed_in": "r²SCAN", "starting_structure": "a calculated one from the Alexandria database"}, "values": {"plasma_frequency_eV": 2.7, "rms_fermi_velocity_1e5_m_per_s": 3.73, "resistivity_times_mean_free_path_1e-16_ohm_m2": 27.2, "lowest_plasma_frequency_eV": 2.35, "highest_plasma_frequency_eV": 2.9, "resistivity_times_mean_free_path_along_best_axis_1e-16_ohm_m2": 24.0, "resistivity_times_mean_free_path_along_worst_axis_1e-16_ohm_m2": 34.6}, "ground_state": {"method": "r²SCAN", "program": "dft", "energy_above_hull_meV_per_atom": 6, "magnetic_order": "none"}, "notes_on_the_results": {"notes": ["The plasma frequency is 2.90 eV along b, 2.82 along c and 2.35 along a, with a root mean square of 2.70. On their own k-mesh, these sums have 0.38 states per eV and atom at the Fermi level.", "The resistivity times λ is 24.0 × 10⁻¹⁶ Ω m² along b, 25.3 along c and 34.6 along a, with a harmonic mean of 27.2."]}, "run_times": {"this_property": ["r²SCAN single point with band energies, 11 runs (18 atoms, 144 k-points): from 27 s (bands at 50 k-points) to 2.2 min (bands at 770 k-points) on 16 vCPUs, summing to 13 min.", "BoltzTraP2, band interpolation and Boltzmann transport, 5 runs (18 atoms, 8 bands): from 2 s (50 irreducible k-points) to 20 s (1,881 irreducible k-points) on 4 vCPUs (AMD EPYC), summing to 34 s.", "Together these used 3.6 vCPU-hours."]}}